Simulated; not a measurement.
{"property": "adsorption energy", "adsorbate": "EtI", "adsorbate_name": "iodoethane", "adsorbate_formula": "C2H5I", "surface": "Ru(0001), with a quarter layer of O in hcp hollows (2×2)", "series": ["Adsorption of ethyl compounds, EtX, on Ru(0001), with a quarter layer of O in hcp hollows (2×2), changing the head group X", "Adsorption of EtI on metals with adsorbed O, changing the metal, with its usual cover of O", "Adsorption of EtI on the metals, nitrides and oxides that meet in selective deposition, changing the surface", "Adsorption of EtI on Ru(0001), changing how the surface is ended"], "definition": "The energy of the slab with one adsorbate, less those of the relaxed clean slab and the free adsorbate, so that a negative one means binding. It has no zero-point, thermal or spin–orbit term.", "method": "Plane-wave PAW DFT, with a dipole correction and Gaussian smearing of 0.2 eV, extrapolated to none. r²SCAN+rVV10 relaxed the slabs at a cutoff of 570 eV with a shifted 2×2 mesh, and their energies are single points with a shifted 3×3 mesh. rev-vdW-DF2 and vdW-DF2 each relaxed the lowest structure and its references again, with no search of its own (so a looser form may be lower in it) and with the slab scaled to its own lattice, at 510 eV (570 for vdW-DF2). The free adsorbate is in a box, at Γ with 0.01 eV of smearing. The DFT code's cutoffs are the middle of a smooth edge, and its single points have its search for lower electronic states. The slab's runs have no spin.", "slab": "The slab was cut from the bulk crystal, with 4 atomic layers. The lowest 2 are held at the bulk's places. Its cell has 64 Ru and 4 O, and one adsorbate on one side, which is 0.99 per nm².", "search": "The learned potential PET-MAD with D3 and another learned potential proposed poses from 240 starts and 48 further moves. DFT took a few steps in 10 trials, and went on to relax 3. The search was for the whole molecule, and didn't look for its reactions, whose products may lie much lower. Starts were put in contact, so a barrier may lie between the gas and a structure here.", "known_errors": "This sort of face wasn't checked against measurements. On others r²SCAN+rVV10 mostly bound small adsorbates too strongly, with mean errors of 23% for atoms, radicals and CO on bare metals, 31% for other molecules there and 41% on bare conducting compounds. Against the RPA on its own structures, on Cu, Ru, Mo and TiN, r²SCAN+rVV10 bound molecules more strongly by 0.42 eV on average (44%, in 38 cases), and atoms and radicals by 0.45 eV (12%, in 17). rev-vdW-DF2 did so by 21% and 13%. In 70 random cases, two searches that were at least as thorough as this one differed by over 0.05 eV in five (by up to 1.2 eV, or about 50%), and in a sixth only one of them found a minimum with the molecule whole. So a lower structure is missed in a few per cent or more. In 25 cases, 1.3 to 2 times the area moved the energy by 0.02 eV on average (1%), and 0.19 at most. On ten metallic faces two more held layers moved CO's and O's energies by 0.06 eV on average (2%), and by 0.13 at most.", "adsorption_energy_eV": {"r²SCAN+rVV10": -1.42, "rev-vdW-DF2": -1.26, "vdW-DF2": -0.88}, "agreement": "The 3 functionals agree on the sign. They span 0.54 eV, or 38% of r²SCAN+rVV10's value.", "log10_of_the_desorption_rate_per_s": {"about": "Only an estimate, which takes the binding energy for the barrier. Its prefactor of 1e16 per second is assumed, and could be off by two or three powers of ten. Each 0.1 eV of error in the energy is about another, and r²SCAN+rVV10 mostly binds too strongly, so the true rate is probably higher, and may lie outside the range. A reaction may come first.", "150 °C": {"r²SCAN+rVV10": -1, "range_over_the_functionals": [-1, 6]}, "300 °C": {"r²SCAN+rVV10": 4, "range_over_the_functionals": [4, 8]}}, "in_r²SCAN+rVV10": {"geometry": {"about": "A bond here is a distance within 0.4 Å of the sum of two covalent radii, or 0.3 Å with H.", "binding": "Its I is bonded to 1 Ru of the surface.", "bonds_to_the_surface": {"adsorbate I (which had bonds to 1 C) to surface Ru": {"ang": [2.71], "bond_index_ICOBI": [0.36]}}, "height_of_its_lowest_I_over_the_outermost_O_ang": 1.53, "its_most_changed_bonds_free_and_adsorbed_ang": {"I–C": [[2.167, 2.199]], "C–C": [[1.508, 1.503]], "C–H": [[1.089, 1.092], [1.086, 1.089], [1.086, 1.088], [1.089, 1.09]]}, "largest_move_in_the_slab_but_for_H_ang": {"Ru": 0.05}, "shortest_distance_to_its_periodic_images_ang": 7.63}, "parts_of_the_energy_eV": {"straining_the_slab": 0.04, "straining_the_adsorbate": 0.01, "joining_the_two_in_those_shapes": -1.47}, "rVV10's_term_within_the_whole_eV": -0.48, "bader_charges_e": {"net_on_the_adsorbate's_atoms": 0.19, "at_its_closest_bonds_before_and_after": {"adsorbate I (which had bonds to 1 C)": [-0.04, 0.11], "surface Ru": [-0.01, -0.01]}}, "dipole_of_the_free_adsorbate_debye": 2.11, "work_function_clean_and_covered_eV": [5.29, 4.27], "d_band_centre_of_the_clean_site_from_the_fermi_level_eV": {"Ru": -1.64}, "other_relaxed_structures": [{"binding": "Its I is bonded to 1 Ru of the surface.", "closest_bonds": ["adsorbate I (which had bonds to 1 C) to surface Ru, 2.71 Å"], "energy_from_the_same_zero_eV": -1.39}], "structure": {"about": "In Å, from the slab's nearest atom, with z along the outward normal.", "cell_ang": [[10.788, 0.0, 0.0], [-5.394, 9.343, 0.0], [0.0, 0.0, 28.0]], "adsorbate": ["C -2.63 -2.34 2.61", "C -1.23 -1.81 2.46", "I 0.12 -3.29 1.53", "H -3.24 -1.56 3.08", "H -2.67 -3.23 3.23", "H -3.08 -2.57 1.64", "H -0.72 -1.62 3.40", "H -1.13 -0.95 1.80"], "nearest_atoms_of_the_slab": ["O 0.00 0.00 0.00", "Ru -0.01 -3.12 -1.18", "O -2.71 -4.69 -0.01", "Ru -2.72 -3.04 -1.14", "Ru -1.44 -0.82 -1.15", "O 2.71 -4.69 0.00", "Ru -3.97 -0.83 -1.14", "Ru 1.27 -5.51 -1.14", "Ru 2.70 -3.04 -1.14", "Ru -5.41 -3.12 -1.23", "Ru -1.28 -5.52 -1.14", "O -5.39 -0.01 0.00", "Ru 1.43 -0.83 -1.14"]}}, "as_the_other_functionals_relaxed_it": {"rev-vdW-DF2": {"lattice_longer_by_percent": 0.5, "bond_from_its_I_to_Ru_ang": 2.72}, "vdW-DF2": {"lattice_longer_by_percent": 3.6, "bond_from_its_I_to_Ru_ang": 2.92}}, "orbital_levels_from_the_vacuum_eV": {"about": "An empty level within 1.2 eV of the vacuum is left out.", "r²SCAN+rVV10": {"free_adsorbate": {"highest_filled": -6.31, "lowest_empty": -1.49}}}, "runs_below": "They are those on the slab with its adsorbate, and any that ran out of memory. The references' had like inputs, and are left out with their warnings. The first steps were stopped after six on purpose, which the DFT code can call a failure.", "run_times": ["relaxations with a learned potential, and not DFT (76 atoms): 23 s on one shared H100.", "search for poses with the learned potential PET-MAD-S 1.6.0 and D3 (76 atoms): 703 s on 16 vCPUs (AMD EPYC).", "r²SCAN+rVV10 first steps from several poses in the DFT code, 3 runs (76 atoms): 585 to 1,182 s each on 8 vCPUs (AMD EPYC).", "r²SCAN+rVV10 relaxation, 3 runs (76 atoms): 98 to 434 s each on 8 vCPUs (AMD EPYC).", "r²SCAN+rVV10 single point, 2 runs (76 atoms): 522 to 803 s each on 8 vCPUs (AMD EPYC).", "rev-vdW-DF2 relaxation (76 atoms): 208 s on 8 vCPUs (AMD EPYC).", "rev-vdW-DF2 single point (76 atoms): 108 s on 8 vCPUs (AMD EPYC).", "vdW-DF2 relaxation (76 atoms): 192 s on 8 vCPUs (AMD EPYC).", "vdW-DF2 single point (76 atoms): 131 s on 8 vCPUs (AMD EPYC)."]}